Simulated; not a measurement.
{"material": "amorphous Hf₇₇Nb₂₃ oxide", "family": "amorphous high-κ oxides", "design": {"base": "Hf", "second": "Nb", "second_percent": 23, "third": null, "third_percent": 0, "fourth": null, "fourth_percent": 0, "nitrogen": 0}, "nominal_atomic_percent": {"Hf": 24.72, "Nb": 7.38, "O": 67.9}, "method": "The learned potential PET-MAD-S 1.6 cooled 6 melts of about 102 atoms (starting temperature 4100 to 4400 K) at 89 to 98 K/ps, with its pressure corrected to DFT's, to 45% of their starting temperature, and then to 300 K in a few ps. r²SCAN+rVV10 then relaxed each glass's atoms and volume at 0 K. Springs kept the hot anions from pairing. So fast a quench leaves more disorder than a real glass has, and the composition may really crystallise or unmix. VASP then calculated the cells in r²SCAN+rVV10 at one k-point, without spin. A cell counts as relaxed if no force is over 0.15 eV/Å. A learned potential proposes how the ions follow a strain or a field, and directions in which it slides are pinned. That can leave one cell's modulus a fifth too high. The moduli are Voigt's averages, an upper bound. Neighbours are counted within 1.32 times the cation's usual distance to its three nearest anions, and their means are over the cations. The mean bond length averages each kind of bond's median. The formation energy is from the elements' crystals and molecules, whose runs had their own cutoff and k-meshes, with no correction. The electrons' responses are plain r²SCAN's. The spectrum is of independent electrons on a finer mesh, with the empty bands raised by HSE06's shift. Tauc's line is fitted where α is 30,000 to 200,000 per cm, and no gap is given where it ends well below the cells' lowest transitions. The index is at 633 nm, from ε∞ in a finite field, with that spectrum's dispersion.", "check_against_measurements": {"summary": "Against measurements on dense films and bulk glasses of oxides and oxynitrides, this method's mean error, and its root-mean-square error in a change, were: density 1% low and 5% (45 cases); Young's modulus 18% low and 21% (29 cases); index 1% high and 3% (34 cases); dielectric constant κ 3% low and 37% (76 cases); Tauc gap 13% low and 23% (31 cases, and 1 with no value). Over amorphous materials of all sorts, they were 1% high and 2% for 50 bond lengths, and 1% high and 13% for 53 coordination numbers. No formation energy or thermal conductivity was compared.", "properties": {"density": {"bar": "met", "least_change_taken_as_resolved": "12%"}, "Young's modulus": {"bar": "missed, with an error in a change of 21% (23% among films), against a bar of 11% and 64% for predicting no change", "least_change_taken_as_resolved": "26%"}, "refractive index": {"bar": "missed, with an error in a change of 4.1% among films, against a bar of 3.5% and 19% for predicting no change", "least_change_taken_as_resolved": "7%"}, "dielectric constant κ": {"bar": "missed, with an error in a change of 37% (45% among films), against a bar of 15% and 90% for predicting no change", "least_change_taken_as_resolved": "57%"}, "Tauc gap": {"bar": "missed, with an error in a change of 23%, against a bar of 9% and 39% for predicting no change", "least_change_taken_as_resolved": "26%"}, "mean bond length": {"bar": "missed, with an error in a change of 2.7% among films, against a bar of 2% and 22% for predicting no change", "least_change_taken_as_resolved": "4%"}, "mean coordination number": {"bar": "missed, with an error in a change of 13% (15% among films), against a bar of 10% and 69% for predicting no change", "least_change_taken_as_resolved": "17%"}}}, "density_g_per_cm3": {"mean": 8.178, "standard_error": 0.097, "cells": 6}, "youngs_modulus_gpa": {"mean": 129.428, "standard_error": 2.582, "cells": 6}, "refractive_index": {"mean": 2.126, "standard_error": 0.01, "cells": 4}, "static_dielectric_constant": {"mean": 19.323, "standard_error": 0.407, "cells": 4}, "tauc_gap_ev": {"mean": 4.539, "standard_error": 0.064, "cells": 4}, "mean_coordination": {"mean": 6.372, "standard_error": 0.045, "cells": 6}, "mean_bond_length_angstrom": {"mean": 2.08, "standard_error": 0.003, "cells": 6}, "formation_energy_ev_per_atom": {"mean": -3.496, "standard_error": 0.011, "cells": 6}, "reuss_lower_bound_on_youngs_modulus_gpa": 113.815, "neighbours": {"Hf": {"O": {"number": 6.527, "median_distance_angstrom": 2.107}}, "Nb": {"O": {"number": 5.87, "median_distance_angstrom": 1.985}}, "O": {"Hf": {"number": 2.359, "median_distance_angstrom": 2.107}, "Nb": {"number": 0.651, "median_distance_angstrom": 1.985}}}, "spectrum": {"note": "Near and below the gap it includes the defect states that so fast a quench leaves.", "photon_energy_ev": [3.5, 4.0, 4.5, 5.0, 5.5, 6.0, 6.5, 7.0, 7.5], "epsilon_2": [0.0, 0.0, 0.032, 0.322, 1.199, 2.234, 3.1, 3.869, 4.569]}, "notes_on_the_results": {"remarks": ["HSE06's highest filled and lowest empty levels at Γ, which may be a defect's, lie 4.52, 4.43, 4.52, 4.35 eV apart in the cells. It puts the six levels on each side of the gap 1.12 eV further apart, on average, than r²SCAN does.", "Tauc's line is fitted to the cells' mean r²SCAN spectrum of independent electrons, raised by that much, where α is 30,000 to 200,000 cm⁻¹. α first reaches 10,000 cm⁻¹ at 4.75 eV and 100,000 cm⁻¹ at 5.45 eV.", "The cells' own indices are 2.097, 2.129, 2.136, 2.141, and those cells' mean density is 8.147 g/cm³."]}, "run_times": ["melt and quench on the learned potential PET-MAD-S 1.6 (with VASP's single points, to correct its pressure), 6 runs (96 to 103 atoms): 5,069 to 9,821 s each on 4 vCPUs (AMD EPYC).", "r²SCAN+rVV10 relaxation in VASP, 6 runs (96 to 103 atoms): 296 to 638 s each on 16 vCPUs (AMD EPYC, Intel Xeon).", "r²SCAN response to a field in VASP, 4 runs (96 to 103 atoms): 1,097 to 3,653 s each on 16 vCPUs (AMD EPYC, Intel Xeon).", "r²SCAN+rVV10 force constants in VASP, 4 runs (96 to 103 atoms): 542 to 704 s each on 16 vCPUs (AMD EPYC, Intel Xeon).", "r²SCAN+rVV10 elastic constants in VASP, 6 runs (96 to 103 atoms): 696 to 3,029 s each on 16 vCPUs (AMD EPYC, Intel Xeon).", "HSE06 levels in VASP, 4 runs (96 to 103 atoms): 191 to 381 s each on 16 vCPUs (AMD EPYC, Intel Xeon).", "r²SCAN optical spectrum in VASP, 4 runs (96 to 103 atoms): 609 to 1,246 s each on 16 vCPUs (AMD EPYC, Intel Xeon)."]}